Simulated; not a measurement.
{"formula": "LaPtSbO6", "space_group": "P312", "property": "band gap", "method": {"name": "HSE06, without phonons or spin–orbit coupling, but for the values that name the coupling", "program": "dft", "known_error": "We have no test on such crystals, and in our tests on nine compounds of Pd, Pt or Ir without moments, none an oxide, fluoride or chloride, HSE06 missed the measured gap by 0.3 eV on average, either way."}, "notes": ["If this gap lies between the filled and the empty d levels of Pt, excitations within that shell can absorb light far below it.", "HSE06's band edges were sought on its k-mesh, at points where the ground state's bands lie at or near their edges, and where its own levels pointed to a narrower gap. So a place that symmetry doesn't fix is usually taken from those bands, and is only rough.", "The change that spin–orbit coupling makes to the gap is from HSE06 made self-consistent with it.", "Coordinates of k are in the reciprocal axes of the conventional cell."], "values": {"band_gap_eV": 4.16, "gap_type": "indirect", "valence_top_at": "M", "conduction_bottom_at": "near k = (0.34, 0.31, 0.27)", "least_direct_gap_eV": 4.28, "least_direct_gap_at": "near k = (0.47, 0.06, 0.5)", "band_gap_with_spin_orbit_eV": 4.1, "gap_type_with_spin_orbit": "indirect, but nearly direct", "least_direct_gap_with_spin_orbit_eV": 4.13}, "structure": {"cell": {"a": 5.274, "c": 5.214}, "sites": [["La", "1a", 0, 0, 0], ["Pt", "1d", "1/3", "2/3", 0.5], ["Sb", "1f", "2/3", "1/3", 0.5], ["O", "6l", 0.3657, 0.0026, 0.2899]], "relaxed_in": "r²SCAN", "starting_structure": "a calculated one, made by putting other elements into a structure from the Materials Project or the Crystallography Open Database and relaxing it with the learned potential PET-OMat"}, "ground_state": {"method": "r²SCAN", "program": "dft", "energy_above_hull_meV_per_atom": 0, "band_gap_eV": 2.82, "band_gap_with_spin_orbit_eV": 2.73, "magnetic_order": "none"}, "run_times": {"this_property": ["HSE06 single point with band energies, 2 runs (9 atoms): 18 s (4×4×4 k-mesh, bands at 4 k-points) and 21 s (81 k-points, bands at 6 k-points) on 16 vCPUs (AMD EPYC).", "HSE06+SOC single point with band energies (9 atoms, 4×4×4 k-mesh, bands at 4 k-points): 2.3 min on 16 vCPUs (AMD EPYC).", "Together these used 47 vCPU-minutes."]}}